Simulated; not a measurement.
{"formula": "La3AuIn3Ge2", "space_group": "P-62m", "property": "electric field gradients and quadrupole couplings", "method": {"name": "r²SCAN", "program": "dft", "known_error": "These runs use's own PAW data, which differ from the ground state's."}, "notes": ["The gradients are for atoms at rest. Vzz is the tensor's principal value of largest size. A coupling is the size of eQVzz/h, for the isotope's tabulated quadrupole moment Q (Stone, IAEA, INDC(NDS)-0833, 2021).", "Spin–orbit coupling is left out, which can move the gradients at and beside Au and In. In our tests it moved some heavy elements' by next to nothing, and Bi's in Bi₂Se₃ by over half."], "caution": "Some of these results are doubtful; see the notes after them.", "structure": {"cell": {"a": 7.651, "c": 4.531}, "sites": [["La", "3f", 0.4097, 0, 0], ["Au", "1a", 0, 0, 0], ["In", "3g", 0.7579, 0, 0.5], ["Ge", "2d", "1/3", "2/3", 0.5]], "relaxed_in": "r²SCAN", "starting_structure": "a calculated one from the Alexandria database"}, "values": {"sites": {"La": {"Vzz_1e21_V_per_m2": 3.78, "asymmetry": 0.39, "isotope": "139La", "quadrupole_coupling_size_MHz": 18.8, "highest_NQR_line_MHz": 3.98}, "Au": {"Vzz_1e21_V_per_m2": -4.99, "asymmetry": 0.0, "Vzz_axis": "along c", "isotope": "197Au", "quadrupole_coupling_size_MHz": 66.0, "highest_NQR_line_MHz": 33.0}, "In": {"Vzz_1e21_V_per_m2": -6.42, "asymmetry": 0.62, "isotope": "115In", "quadrupole_coupling_size_MHz": 120, "highest_NQR_line_MHz": 19.3}, "Ge": {"Vzz_1e21_V_per_m2": -14.5, "asymmetry": 0.0, "isotope": "73Ge", "quadrupole_coupling_size_MHz": 68.8, "highest_NQR_line_MHz": 11.5}}}, "ground_state": {"method": "r²SCAN", "program": "dft", "energy_above_hull_meV_per_atom": 24, "magnetic_order": "none"}, "notes_on_the_results": {"notes": ["By Löwdin's projections in the DFT code, Au's d orbitals hold 9.56 electrons, and dxy + dx²−y² − (dxz + dyz)/2 − dz² is +0.01, with z along the axis of Vzz. These counts move charge from anions to cations, so they compare only between sites with like neighbours, and to about 0.03 electron. A positive imbalance makes Vzz more positive, but uneven p orbitals, which aren't counted, often outweigh it.", "The gradient at Au is less sure than the known error says. Those of linear gold(I) were 11 to 38% too small, and those of square-planar gold(III) up to 1.9 mm/s off, most of all where the measured one is near zero.", "At La, In and Ge, a coarser mesh of k-points may change the gradient by up to a quarter, or by 0.04 × 10²¹ V/m² where it is small."]}, "run_times": {"this_property": ["r²SCAN single point with electric field gradients (9 atoms, 2,178 k-points): 2.2 min on 4 vCPUs (Intel Xeon).", "r²SCAN single point with electric field gradients on a coarser k-mesh as a check (9 atoms, 1,134 k-points): 41 s on 4 vCPUs (Intel Xeon).", "r²SCAN single point (9 atoms, 539 k-points): 38 s on 4 vCPUs (AMD EPYC).", "Together these used 14 vCPU-minutes."]}}